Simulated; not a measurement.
{"formula": "MgTi23O40", "space_group": "Cm", "property": "electric field gradients and quadrupole couplings", "method": {"name": "r²SCAN+U (U = 1.4 eV on Ti)", "program": "dft", "known_error": "In our tests on 74 crystals, none a known magnet or with a U, 83 quadrupole couplings lay typically 10% from the measured ones, but small ones can be far off, and in four salts with nearly degenerate d orbitals Fe's Mössbauer splittings were mostly 1.6 to 3 times too large."}, "notes": ["The gradients are for atoms at rest. Vzz is the tensor's principal value of largest size. A coupling is the size of eQVzz/h, for the isotope's tabulated quadrupole moment Q (Stone, IAEA, INDC(NDS)-0833, 2021). A site's number counts its element's sites in the structure's order.", "The gradients are those of the magnetic state, whose order, uneven filling of the orbitals or slight distortion can give a site a gradient or an asymmetry that the structure's symmetry forbids. Where it makes a site's atoms differ, the largest is given. An NQR line leaves out the hyperfine field of that order, which would split it.", "The remaining notes are on the crystal's structure and ground state.", "r²SCAN+U can choose the wrong magnetic order, or give one to a crystal that really has none.", "A U can give moments to a compound with one d electron that really has none, as it does the metal SrVO₃, and VO₂, whose ions really pair."], "caution": "Some of these results are doubtful; see the notes after them.", "structure": {"cell": {"a": 10.607, "b": 19.983, "c": 7.658, "beta": 111.13}, "sites": [["Mg", "2a", -0.0085, 0, -0.0054], ["Ti", "2a", 0.0001, 0, 0.499], ["Ti", "2a", 0.5004, 0, -0.0019], ["Ti", "2a", 0.4931, 0, 0.4966], ["Ti", "4b", 0.1138, 0.2502, 0.3061], ["Ti", "4b", 0.113, 0.2503, 0.8076], ["Ti", "4b", 0.1664, 0.0934, 0.3276], ["Ti", "4b", 0.169, 0.0921, 0.8355], ["Ti", "4b", 0.1689, 0.4073, 0.3348], ["Ti", "4b", 0.1695, 0.4068, 0.8338], ["Ti", "4b", 0.442, 0.1569, 0.9697], ["Ti", "4b", 0.4419, 0.1568, 0.4697], ["Ti", "4b", 0.4456, 0.343, 0.4723], ["Ti", "4b", 0.4416, 0.3444, 0.9693], ["O", "2a", 0.0683, 0, 0.2948], ["O", "2a", 0.0657, 0, 0.7689], ["O", "2a", 0.5733, 0, 0.2877], ["O", "2a", 0.5747, 0, 0.7847], ["O", "4b", 0.0363, 0.2491, 0.5177], ["O", "4b", 0.0358, 0.2503, 0.0187], ["O", "4b", 0.1107, 0.0892, 0.0625], ["O", "4b", 0.1131, 0.0888, 0.5486], ["O", "4b", 0.116, 0.4109, 0.0503], ["O", "4b", 0.1085, 0.4098, 0.5609], ["O", "4b", 0.2683, 0.3165, 0.3852], ["O", "4b", 0.2542, 0.1812, 0.3737], ["O", "4b", 0.2537, 0.3181, 0.8731], ["O", "4b", 0.2668, 0.1848, 0.8871], ["O", "4b", 0.3421, 0.4328, 0.9177], ["O", "4b", 0.3553, 0.0683, 0.9283], ["O", "4b", 0.3422, 0.0653, 0.418], ["O", "4b", 0.3602, 0.4336, 0.4304], ["O", "4b", 0.4959, 0.3393, 0.2537], ["O", "4b", 0.5017, 0.1594, 0.2426], ["O", "4b", 0.5011, 0.3407, 0.743], ["O", "4b", 0.4936, 0.1614, 0.7531]], "relaxed_in": "r²SCAN+U (U = 1.4 eV on Ti)", "starting_structure": "a calculated one from the Materials Project"}, "values": {"sites": {"Mg": {"Vzz_1e21_V_per_m2": 1.33, "asymmetry": 0.24, "isotope": "25Mg", "quadrupole_coupling_size_MHz": 6.38, "highest_NQR_line_MHz": 1.89}, "Ti1": {"Vzz_1e21_V_per_m2": 1.81, "asymmetry": 0.69, "Vzz_axis": "at 44° to its shortest bond (to O)", "isotope": "49Ti", "quadrupole_coupling_size_MHz": 10.8, "highest_NQR_line_MHz": 2.2}, "Ti2": {"Vzz_1e21_V_per_m2": 9.47, "asymmetry": 0.55, "Vzz_axis": "at 44° to its shortest bond (to O)", "isotope": "49Ti", "quadrupole_coupling_size_MHz": 56.6, "highest_NQR_line_MHz": 11.7}, "Ti3": {"Vzz_1e21_V_per_m2": 8.57, "asymmetry": 0.51, "Vzz_axis": "at 41° to its shortest bond (to O)", "isotope": "49Ti", "quadrupole_coupling_size_MHz": 51.2, "highest_NQR_line_MHz": 10.7}, "Ti4": {"Vzz_1e21_V_per_m2": 8.97, "asymmetry": 0.53, "Vzz_axis": "at 42° to its shortest bond (to O)", "isotope": "49Ti", "quadrupole_coupling_size_MHz": 53.6, "highest_NQR_line_MHz": 11.1}, "Ti5": {"Vzz_1e21_V_per_m2": 8.54, "asymmetry": 0.6, "Vzz_axis": "at 40° to its shortest bond (to O)", "isotope": "49Ti", "quadrupole_coupling_size_MHz": 51.0, "highest_NQR_line_MHz": 10.5}, "Ti6": {"Vzz_1e21_V_per_m2": 3.13, "asymmetry": 0.94, "Vzz_axis": "at 83° to its shortest bond (to O)", "isotope": "49Ti", "quadrupole_coupling_size_MHz": 18.7, "highest_NQR_line_MHz": 3.62}, "Ti7": {"Vzz_1e21_V_per_m2": 6.01, "asymmetry": 0.14, "Vzz_axis": "at 23° to its shortest bond (to O)", "isotope": "49Ti", "quadrupole_coupling_size_MHz": 35.9, "highest_NQR_line_MHz": 7.67}, "Ti8": {"Vzz_1e21_V_per_m2": 7.8, "asymmetry": 0.28, "Vzz_axis": "at 30° to its shortest bond (to O)", "isotope": "49Ti", "quadrupole_coupling_size_MHz": 46.6, "highest_NQR_line_MHz": 9.91}, "Ti9": {"Vzz_1e21_V_per_m2": 2.7, "asymmetry": 0.16, "Vzz_axis": "at 78° to its shortest bond (to O)", "isotope": "49Ti", "quadrupole_coupling_size_MHz": 16.1, "highest_NQR_line_MHz": 3.45}, "Ti10": {"Vzz_1e21_V_per_m2": 2.57, "asymmetry": 0.86, "Vzz_axis": "at 79° to its shortest bond (to O)", "isotope": "49Ti", "quadrupole_coupling_size_MHz": 15.4, "highest_NQR_line_MHz": 3.03}, "Ti11": {"Vzz_1e21_V_per_m2": 6.91, "asymmetry": 0.17, "Vzz_axis": "at 24° to its shortest bond (to O)", "isotope": "49Ti", "quadrupole_coupling_size_MHz": 41.2, "highest_NQR_line_MHz": 8.81}, "Ti12": {"Vzz_1e21_V_per_m2": 2.77, "asymmetry": 0.83, "Vzz_axis": "towards a neighbouring O", "isotope": "49Ti", "quadrupole_coupling_size_MHz": 16.5, "highest_NQR_line_MHz": 3.29}, "Ti13": {"Vzz_1e21_V_per_m2": 7.12, "asymmetry": 0.27, "Vzz_axis": "at 28° to its shortest bond (to O)", "isotope": "49Ti", "quadrupole_coupling_size_MHz": 42.5, "highest_NQR_line_MHz": 9.05}, "O1": {"Vzz_1e21_V_per_m2": -1.27, "asymmetry": 0.42, "isotope": "17O", "quadrupole_coupling_size_MHz": 0.785, "highest_NQR_line_MHz": 0.228}, "O2": {"Vzz_1e21_V_per_m2": -1.08, "asymmetry": 0.22, "isotope": "17O", "quadrupole_coupling_size_MHz": 0.667, "highest_NQR_line_MHz": 0.198}, "O3": {"Vzz_1e21_V_per_m2": -0.96, "asymmetry": 0.06, "isotope": "17O", "quadrupole_coupling_size_MHz": 0.596, "highest_NQR_line_MHz": 0.179}, "O4": {"Vzz_1e21_V_per_m2": -0.55, "asymmetry": 0.37, "isotope": "17O", "quadrupole_coupling_size_MHz": 0.337, "highest_NQR_line_MHz": 0.099}, "O5": {"Vzz_1e21_V_per_m2": -0.72, "asymmetry": 0.26, "isotope": "17O", "quadrupole_coupling_size_MHz": 0.443, "highest_NQR_line_MHz": 0.131}, "O6": {"Vzz_1e21_V_per_m2": -0.87, "asymmetry": 0.11, "isotope": "17O", "quadrupole_coupling_size_MHz": 0.539, "highest_NQR_line_MHz": 0.161}, "O7": {"Vzz_1e21_V_per_m2": 1.82, "asymmetry": 0.74, "isotope": "17O", "quadrupole_coupling_size_MHz": 1.13, "highest_NQR_line_MHz": 0.311}, "O8": {"Vzz_1e21_V_per_m2": 0.87, "asymmetry": 0.81, "isotope": "17O", "quadrupole_coupling_size_MHz": 0.539, "highest_NQR_line_MHz": 0.147}, "O9": {"Vzz_1e21_V_per_m2": 1.06, "asymmetry": 0.66, "isotope": "17O", "quadrupole_coupling_size_MHz": 0.659, "highest_NQR_line_MHz": 0.184}, "O10": {"Vzz_1e21_V_per_m2": 0.99, "asymmetry": 0.82, "isotope": "17O", "quadrupole_coupling_size_MHz": 0.614, "highest_NQR_line_MHz": 0.167}, "O11": {"Vzz_1e21_V_per_m2": 1.66, "asymmetry": 0.22, "isotope": "17O", "quadrupole_coupling_size_MHz": 1.03, "highest_NQR_line_MHz": 0.306}, "O12": {"Vzz_1e21_V_per_m2": 0.91, "asymmetry": 0.28, "isotope": "17O", "quadrupole_coupling_size_MHz": 0.561, "highest_NQR_line_MHz": 0.166}, "O13": {"Vzz_1e21_V_per_m2": 0.79, "asymmetry": 0.57, "isotope": "17O", "quadrupole_coupling_size_MHz": 0.486, "highest_NQR_line_MHz": 0.138}, "O14": {"Vzz_1e21_V_per_m2": 1.45, "asymmetry": 0.15, "isotope": "17O", "quadrupole_coupling_size_MHz": 0.897, "highest_NQR_line_MHz": 0.268}, "O15": {"Vzz_1e21_V_per_m2": 0.45, "asymmetry": 0.81, "isotope": "17O", "quadrupole_coupling_size_MHz": 0.278, "highest_NQR_line_MHz": 0.076}, "O16": {"Vzz_1e21_V_per_m2": 0.89, "asymmetry": 0.11, "isotope": "17O", "quadrupole_coupling_size_MHz": 0.554, "highest_NQR_line_MHz": 0.166}, "O17": {"Vzz_1e21_V_per_m2": 1.6, "asymmetry": 0.22, "isotope": "17O", "quadrupole_coupling_size_MHz": 0.99, "highest_NQR_line_MHz": 0.294}, "O18": {"Vzz_1e21_V_per_m2": 1.72, "asymmetry": 0.42, "isotope": "17O", "quadrupole_coupling_size_MHz": 1.06, "highest_NQR_line_MHz": 0.309}, "O19": {"Vzz_1e21_V_per_m2": 0.9, "asymmetry": 0.69, "isotope": "17O", "quadrupole_coupling_size_MHz": 0.559, "highest_NQR_line_MHz": 0.155}, "O20": {"Vzz_1e21_V_per_m2": 0.91, "asymmetry": 0.6, "isotope": "17O", "quadrupole_coupling_size_MHz": 0.561, "highest_NQR_line_MHz": 0.159}, "O21": {"Vzz_1e21_V_per_m2": 1.04, "asymmetry": 0.39, "isotope": "17O", "quadrupole_coupling_size_MHz": 0.643, "highest_NQR_line_MHz": 0.187}, "O22": {"Vzz_1e21_V_per_m2": 1.11, "asymmetry": 0.66, "isotope": "17O", "quadrupole_coupling_size_MHz": 0.69, "highest_NQR_line_MHz": 0.193}}}, "ground_state": {"method": "r²SCAN+U", "program": "dft", "energy_above_hull_meV_per_atom": 0, "magnetic_order": "antiferromagnetic", "kind_of_order_is_decided_in_this_method": false}, "notes_on_the_results": {"notes": ["Where the asymmetry is near 1, Vzz's sign and axis say little.", "The remaining notes are on the crystal's structure and ground state.", "The magnetic order is undecided, since the lowest states are too close to rank with confidence.", "Against the structure on which the magnetic orders were first compared, the lowest one's relaxation shifts atoms by up to 0.12 Å.", "The electrons with a U may settle in several states, and this is the lowest that a search found in this cell."]}, "run_times": {"this_property": ["r²SCAN+U single point with electric field gradients (128 atoms, 40 k-points, spin-polarised): 12 min on 32 vCPUs (AMD EPYC)."]}}